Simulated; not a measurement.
{"formula": "La2NiMnO6", "space_group": "P2_1/c", "property": "band gap and magnetic moments under pressure", "method": {"name": "r²SCAN+U (U = 2.4 eV on Ni and 1.7 eV on Mn), from cells of slightly less and more volume with the shape and atoms relaxed, at 0 K", "program": "dft", "known_error": "In our tests of r²SCAN on nine mostly stiff crystals without moments, the gap's dE/d ln V was on average 1.0 eV from the measured one and its dE/dP 7 meV per GPa, though a soft crystal's error per GPa can be many times that, and those tests say nothing of a magnet's slopes."}, "notes": ["The remaining notes are on the crystal's structure and ground state.", "In our tests on oxides, the gap in r²SCAN with a U missed measured ones by 0.5 eV on average, and was about as often too wide as too narrow.", "r²SCAN+U can choose the wrong magnetic order, or give one to a crystal that really has none."], "caution": "Some of these results are doubtful; see the notes after them.", "values": {"gap_slope_with_pressure_meV_per_GPa": null, "gap_slope_with_log_volume_eV": null, "least_direct_gap_slope_with_log_volume_eV": null, "log_moment_slope_with_log_volume": 0.22, "hydrostatic_bulk_modulus_GPa": 167}, "structure": {"cell": {"a": 5.51, "b": 5.472, "c": 9.492, "beta": 125.33}, "sites": [["La", "4e", 0.2546, 0.0223, 0.7498], ["Ni", "2a", 0, 0, 0], ["Mn", "2d", 0.5, 0, 0.5], ["O", "4e", 0.1911, 0.0081, 0.2585], ["O", "4e", 0.2708, 0.7181, 0.036], ["O", "4e", 0.3199, 0.2324, 0.0362]], "relaxed_in": "r²SCAN+U (U = 2.4 eV on Ni and 1.7 eV on Mn)", "starting_structure": "a calculated one from the Materials Project"}, "ground_state": {"method": "r²SCAN+U", "program": "dft", "energy_above_hull_meV_per_atom": 0, "band_gap_eV": 1.79, "magnetic_order": "ferromagnetic"}, "notes_on_the_results": {"notes": ["With 2% less and more volume (steps of 0.02 in ln V), and the shape and atoms relaxed, in the same magnetic order, the pressure changes by +3.51 and −3.18 GPa, which is a bulk modulus of 167 GPa. Each 1% of volume changes a by 0.22%, b by 0.42% and c by 0.31%, and the angles too.", "The r²SCAN+U gap changes by +15 meV when squeezed and by −30 meV when stretched. Those make no single slope. The squeezed side alone gives a dE/d ln V of −0.73 eV and the stretched side −1.50, and neither counts as a result.", "The least direct gap changes by +26 meV when squeezed and by −40 meV when stretched. Those make no single slope. The squeezed side alone gives a dE/d ln V of −1.28 eV and the stretched side −2.02, and neither counts as a result.", "The integral of the spin density's size, which is 0.54 μB per atom, changes by −0.43% when squeezed and by +0.47% when stretched, so d ln m/d ln V is 0.22. The net moment doesn't change."]}, "run_times": {"this_property": ["r²SCAN+U relaxation in a fixed cell, 7 runs (20 atoms, 160 k-points, spin-polarised): from 26 s (1 step) to 65 s (4 steps) on 16 vCPUs (AMD EPYC), summing to 5.8 min.", "r²SCAN+U single point with band energies, 3 runs (20 atoms, 160 k-points, spin-polarised): from 25 s (bands at 68 k-points) to 29 s (bands at 47 k-points) on 16 vCPUs (AMD EPYC), summing to 82 s.", "Together these used 1.9 vCPU-hours."]}}